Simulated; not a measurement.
{"formula": "ThVO4Cl", "space_group": "C2/m", "property": "relaxed structure and formation energy", "method": {"name": "r²SCAN", "program": "our DFT code", "known_error": "On oxides and halides in our tests, it missed measured formation enthalpies by 0.07 eV per atom and volumes by 1% on average. Its competing phases and elements may have used any of our builds. Put on one zero, their energies agreed within 0.13 meV per atom in nine of ten, but about one magnetic run in fifty ended in another state."}, "notes": ["A learned potential took the relaxation's first steps, and DFT finished it. No distortion of lower symmetry was looked for, except any that an order of spins or orbitals brings, so the crystal may be unstable against one.", "The values with spin–orbit coupling rest on a further run, with no atom moved. All the others leave it out. In our tests on ThN and ThTe, the coupling raised the formation energy by 0.01 eV per atom in our DFT code, but by 0.06 and 0.03 in VASP.", "The hull is built from a list of measured and predicted phases of these elements, in the same method. Most of those were relaxed by a learned potential and then loosely by DFT, which in a few left the potential's cell as it was.", "In our tests the cohesive energies of 22 transition metals missed by 0.4 eV per atom on average, and a compound carries its elements' errors in proportion.", "In our tests the cohesive energies of Th to Cm missed by up to 1 eV per atom.", "A label such as O1 counts that element's sites, in the structure's order.", "The formation energy is relative to fcc Th, bcc V, O₂ molecules and Cl₂ molecules.", "Our list of phases has no other structure of this formula, so none was compared.", "Thorium has no stable isotope, so this crystal is radioactive.", "In our tests on thirteen oxides of pentavalent V, the gap in r²SCAN was from 13% narrower than the measured one to 30% wider, and more often wider."], "values": {"formation_energy_eV_per_atom": -3.129, "energy_above_hull_meV_per_atom": 0, "cohesive_energy_eV_per_atom": 6.45, "band_gap_eV": 3.08, "gap_is_direct": false, "least_direct_gap_eV": 3.21, "density_g_per_cm3": 5.19, "volume_Å3_per_atom": 17.47, "magnetic_order": "none", "formation_energy_with_spin_orbit_eV_per_atom": -3.13, "band_gap_with_spin_orbit_eV": 3.07, "least_direct_gap_with_spin_orbit_eV": 3.2, "dimensions_of_bonding": 3, "is_polar": false, "nearest_neighbours_Å": {"V–O": 1.68, "Th–O": 2.3, "Th–Cl": 2.87}, "neighbours": {"Th": "6 O at 2.30 to 2.56 Å and 2 Cl at 2.87 Å [distorted ThO₆Cl₂ triangular dodecahedron]", "V": "4 O (2 at 1.68 and 2 at 1.74 Å) [VO₄ tetrahedron, angles 98 to 112°]", "O1": "1 V at 1.68 Å and 1 Th at 2.30 Å", "O2": "1 V at 1.68 Å and 1 Th at 2.32 Å", "O3": "1 V at 1.74 Å and 2 Th at 2.35 and 2.56 Å", "Cl": "2 Th at 2.87 Å (109° apart)"}, "shortest_distances_of_other_pairs_Å": {"Th–V": 3.33, "V–V": 3.99}, "lowest_mixture_of_other_formulas": [{"formula": "ThV2O7", "space_group": "Pnma", "share_of_atoms": 0.714, "formation_energy_eV_per_atom": -3.035, "structure_is_from": "the Materials Project"}, {"formula": "ThOCl2", "space_group": "Pbam", "share_of_atoms": 0.286, "formation_energy_eV_per_atom": -3.188, "structure_is_by_analogy": true}], "energy_above_that_mixture_meV_per_atom": -50}, "structure": {"cell": {"a": 10.284, "b": 7.24, "c": 6.82, "beta": 105.59}, "sites": [["Th", "4i", 0.2347, 0, 0.1298], ["V", "4i", 0.3629, 0, 0.7306], ["O", "4i", 0.286, 0, 0.4799], ["O", "4i", 0.4688, 0, 0.2276], ["O", "8j", 0.1907, 0.3181, 0.1423], ["Cl", "4i", 0.0171, 0, 0.7642]], "relaxed_in": "r²SCAN", "before_relaxation": {"source": "a calculated one from the Alexandria database", "space_group": "C2/m", "cell": {"a": 10.381, "b": 7.311, "c": 6.893, "beta": 105.86}, "sites": [["Th", "4i", 0.2345, 0, 0.1278], ["V", "4i", 0.362, 0, 0.7293], ["O", "4i", 0.286, 0, 0.4751], ["O", "4i", 0.4673, 0, 0.2241], ["O", "8j", 0.1936, 0.317, 0.1442], ["Cl", "4i", 0.0151, 0, 0.7676]]}}, "notes_on_the_results": {"notes": ["Through its 6 O and 2 Cl, Th shares edges with 3 Th and 1 V, and corners with 4 V. Through its 4 O, V shares an edge with 1 Th, and corners with 4 Th.", "The relaxed crystal is itself among the listed phases, one from Alexandria.", "No moments survive from a start with parallel spins.", "The band gap is indirect, from Γ to the zone-boundary point k = (0, 0, 0.5). The least direct gap lies at a point near k = (0, 0.18, 0). Here k is in the reciprocal axes of the conventional cell."]}, "run_times": {"relaxation_and_ground_state": ["The learned potential PET-OMat, first guess at the structure, which DFT may not use (14 atoms): 10 s on 4 vCPUs (Intel Xeon).", "Our DFT code, r²SCAN single point, 2 runs (14 atoms): 4 s (24 k-points) and 20 s (48 k-points, spin-polarised) on 4 vCPUs (AMD EPYC).", "Our DFT code, r²SCAN single point (14 atoms, 180 k-points): 8 s on 16 vCPUs (AMD EPYC).", "Our DFT code, r²SCAN relaxation (14 atoms, 48 k-points, 6 steps): 9 s on 16 vCPUs (AMD EPYC).", "Our DFT code, r²SCAN single point with band energies, 2 runs (14 atoms, 48 k-points): 7 s (bands at 61 k-points) and 11 s (bands at 106 k-points) on 16 vCPUs (AMD EPYC).", "Our DFT code, r²SCAN single point with band energies (14 atoms, 48 k-points, bands at 23 k-points): 7 s on 4 vCPUs (AMD EPYC).", "Our DFT code, r²SCAN+SOC single point with band energies (14 atoms, 24 k-points, bands at 13 k-points): 10 s on 16 vCPUs (AMD EPYC).", "Together these used 15 vCPU-minutes."]}}